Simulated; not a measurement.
{"formula": "PbSiF6", "space_group": "R-3m", "property": "elastic stiffness", "method": {"name": "r²SCAN, from the stresses under strains of about 1% with the atoms relaxed, at 0 K", "program": "dft", "known_error": "In our tests of r²SCAN on semiconductors and insulators without moments, the bulk modulus was typically 6% from the measured one (167 crystals), and the shear modulus 4%, mostly too high (57)."}, "notes": ["The constants are the independent ones, in Voigt's notation, with x along a and y in the plane of a and b.", "The first three moduli are a polycrystal's, as Hill's means of Reuss's and Voigt's bounds, and they give the sound speeds and the Debye temperature. The hydrostatic bulk modulus is a single crystal's, in the limit of zero pressure. The minimum conductivity is Cahill's estimate of what vibrations alone would carry in the same solid fully disordered, at high temperature, and isn't the crystal's.", "An elastically stable crystal can still have unstable vibrations.", "The values leave out spin–orbit coupling.", "The remaining notes are on the crystal's structure and ground state.", "Without spin–orbit coupling, the gap in r²SCAN of a halide of Tl or Pb is typically about 10% too narrow.", "With spin–orbit coupling a gap in r²SCAN is usually too narrow, so it needn't be nearer the real one than the gap without."], "values": {"bulk_modulus_GPa": 73.7, "shear_modulus_GPa": 26.9, "young_modulus_GPa": 72.0, "poisson_ratio": 0.34, "elastically_stable": true, "elastic_constants_GPa": {"C11": 105, "C12": 57.8, "C13": 46.6, "C33": 156, "C44": 24.0, "C14": 5.7}, "density_g_per_cm3": 6.01, "hydrostatic_bulk_modulus_GPa": 73.1, "bulk_modulus_bounds_GPa": [73.1, 74.2], "shear_modulus_bounds_GPa": [25.1, 28.7], "universal_anisotropy_index": 0.72, "bulk_over_shear_modulus": 2.74, "young_moduli_along_x_y_z_GPa": [67.0, 67.0, 129], "linear_compressibilities_along_x_y_z_per_TPa": [5.19, 5.19, 3.31], "longitudinal_sound_speed_km_per_s": 4.27, "transverse_sound_speed_km_per_s": 2.12, "mean_sound_speed_km_per_s": 2.37, "debye_temperature_K": 308, "minimum_lattice_thermal_conductivity_W_per_m_K": 0.9}, "structure": {"cell": {"a": 7.047, "c": 6.727}, "sites": [["Pb", "3a", 0, 0, 0], ["Si", "3b", 0, 0, 0.5], ["F", "18h", 0.1119, 0.8881, 0.649]], "relaxed_in": "r²SCAN", "starting_structure": "a calculated one, made by putting other elements into a structure from the Materials Project or the Crystallography Open Database and relaxing it with the learned potential PET-OMat"}, "ground_state": {"method": "r²SCAN", "program": "dft", "energy_above_hull_meV_per_atom": 0, "magnetic_order": "none"}, "run_times": {"this_property": ["r²SCAN relaxation in a fixed cell for the elastic constants, 4 runs (8 atoms, 176 k-points, 4 steps): 7 to 14 s each on 4 vCPUs, summing to 47 s."]}}